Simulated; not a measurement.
{"formula": "LiF", "space_group": "Fm-3m", "property": "the optical frequencies, with the atoms that move in each", "method": {"name": "lattice dynamics at Γ, starting from the crystal as relaxed in B3LYP", "program": "our DFT code", "run_in": "B3LYP", "as_run": ["Our DFT code calculated the vibrations at Γ by perturbation theory in B3LYP, for the relaxed crystal."], "in_general": "The harmonic frequencies at the zone centre of the primitive cell are calculated in the ground state's own method and magnetic order, for a metal or an insulator. They leave out the longitudinal shift, anharmonicity and the rest of the zone, so they can't show that a crystal is stable. Against 15 or more crystals' measurements, r²SCAN's and HSE06's highest frequency was typically 2 or 3% off, more if soft. Our DFT code gives the force constants, or VASP the forces on displaced atoms, from which our own scripts take them. The scripts impose the crystal's symmetry and the acoustic sum rule, and find the modes."}, "notes": ["Our DFT code calculated the vibrations at Γ by perturbation theory in B3LYP, for the relaxed crystal."], "values": {"lowest_optical_vibration_at_Γ_in_cm⁻¹": 270, "highest_vibration_at_Γ_without_the_longitudinal_shift_in_cm⁻¹": 270}, "structure": {"cell": {"a": 4.023}, "sites": [["Li", "4a", 0, 0, 0], ["F", "4b", 0.5, 0.5, 0.5]], "relaxed_in": "B3LYP", "starting_structure": "a measured one from the Crystallography Open Database"}, "notes_on_the_results": {"notes": ["Optical vibrations at Γ in cm⁻¹: 270 (×3). Its kinetic energy is 73% Li and 27% F. In a polar crystal these are the transverse frequencies.", "Each element's frequency in cm⁻¹, if one of its atoms moved in every primitive cell, all in step, with the other atoms held, as a root mean square over sites and directions: Li 231 and F 140. That leaves out the forces between an atom and its own copies, the nearest 2.8 Å away, so an atom that moved alone could be far faster. The root mean square of all the frequencies at Γ, with the three acoustic ones as zero, is 191 cm⁻¹."]}, "run_times": {"this_calculation": ["Our DFT code, B3LYP DFPT Γ-point phonons with their ground state (2 atoms, 8×8×8 k-mesh): 15 s on 16 vCPUs (Intel Xeon)."]}}